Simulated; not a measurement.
{"material": "Fm-3m CaF₂(111) on P4/mmm TiAl(001)", "what": "A dielectric film's permittivity, and the inverse capacitance of its ideal interface, calculated in r²SCAN+rVV10", "check_against_measurements": "The interface capacitance from this method failed its check against measurements, so it is only an ideal, abrupt interface's and shouldn't be taken for a real device's. On six measured capacitors it did worse than guessing, being about 60 m²/F too low for two of amorphous Al₂O₃, for which sapphire stood in, and from 7 too low to 9 too high for the others. The permittivities were far better than guessing, but also missed the bars that were set beforehand: the static one through a few crystals with soft modes, and the electronic one narrowly.", "cell": {"method": "Both lattices are from r²SCAN+rVV10 in VASP, and the electrode is strained to fit the film. This is the pair's smallest fit, whose faces needn't be those that would grow. The learned potential PET-MAD, with D3's dispersion, relaxed 32 placings and chose the endings and how the two lie. r²SCAN+rVV10 in our DFT code then relaxed the stack to 0.01 eV/Å, within any symmetry that it nearly had, and with the electrode's last 3 Å held where that potential left it. The DFT runs have no spin. It wasn't searched for unstable modes, and nothing tests whether the two would react.", "film": {"bulk_lattice_lengths_A": [5.427, 5.427, 5.427], "atoms": 63, "thickness_between_outer_atoms_A": 20.7, "plane_at_the_interface_before_relaxing": "3 F"}, "electrode": {"bulk_lattice_lengths_A": [2.806, 2.806, 4.061], "atoms": 30, "thickness_between_outer_atoms_A": 10.4, "plane_at_the_interface_before_relaxing": "5 Ti", "strain_in_the_plane": "+0.5% and −3.3%"}, "shortest_distance_across": "1.97 Å, from the electrode's Ti to the film's F"}, "definitions": "The permittivity is along the film's normal. For a film of thickness t, 1/C per area is t/(ε ε₀) plus this one interface's inverse capacitance, and a capacitor's other interface adds its own. t counts from where the film would begin if all its atoms had the density of its middle, and each Å by which that plane is moved into the film adds 11.29/ε m²/F. A negative value only means that the film acts thinner than t. The added oxide thickness is the same quantity in Å of SiO₂. The electrode's imperfect screening is included. A small part of that, the Fermi level's rise within its bands, was worked out from its levels outside the program. Here t counts from 1.43 Å above the electrode's highest atom. Our DFT code's own output counts t from the input's dielectric_boundary, midway between the two sides, and lacks that small part, so it prints another value.", "with_relaxed_ions": {"method": "r²SCAN+rVV10, on 7×3 k-points with 0.15 eV of Gaussian smearing. A charged sheet over the film draws in 3×10¹² electrons per cm², and the values come from a straight line through the potential's change in the film. The ions relax in its field, at 0 K, with the film free along its normal and in shear but clamped in its plane. Constant forces cancel those that the first relaxation left.", "program": "Our DFT code (PAW, 500 eV)", "known_error": "The permittivity was a median of 4% from measurements at room temperature, on 39 crystals, but four of the five measured above 30 came out 18 to 110% too high. The inverse capacitance failed its check, and in trials on about 40 stacks a thicker film, a tighter relaxation or an electrode's finer k-mesh moved it by up to 0.8 m²/F, but for one that then fell into another structure.", "errors_from_the_lines_bend_and_any_leak_alone": {"permittivity": 0.05, "inverse_capacitance_m2_per_F": 0.1}, "static_permittivity": 6.93, "inverse_interface_capacitance_m2_per_F": -1.9, "added_oxide_thickness_A": -0.7}, "with_frozen_ions": {"method": "r²SCAN+rVV10, on 7×3 k-points with 0.15 eV of Gaussian smearing. A charged sheet over the film draws in 3×10¹² electrons per cm², and the values come from a straight line through the potential's change in the film. The ions are frozen.", "program": "Our DFT code (PAW, 500 eV)", "known_error": "The permittivity was 5% too high on average, against 36 measured crystals. This inverse capacitance wasn't compared with measurements. A k-mesh twice as fine moved it by up to 0.3 m²/F on ten electrodes. VASP repeated it within 0.5 on five of the six stacks that had a value in both codes.", "errors_from_the_lines_bend_and_any_leak_alone": {"permittivity": 0.002, "inverse_capacitance_m2_per_F": 0.04}, "electronic_permittivity": 2.21, "inverse_interface_capacitance_m2_per_F": -1.5, "added_oxide_thickness_A": -0.5}, "bulk_crystal": {"method": "The dielectric response of the film's bulk crystal in r²SCAN+rVV10, along the film's normal, at 0 K and in a fixed cell", "program": "our DFT code", "known_error": "Against measurements, the electronic value was 5% too high on average (41 crystals). The static one was a median of 5% off (43), but up to 60% too high where a mode is soft, and over three times too high in rutile.", "pressure_at_this_lattice_GPa": -0.5, "static_permittivity": 7.05, "electronic_permittivity": 2.2}, "structure": {"about": "As relaxed above. The first 63 atoms are the film's.", "cell_in_the_plane_A": [[3.837, 0.0], [-1.919, 9.97]], "symbols": "F Ca F F Ca F F Ca F F Ca F F Ca F F Ca F F Ca F F Ca F F Ca F F Ca F F Ca F F Ca F F Ca F F Ca F F Ca F F Ca F F Ca F F Ca F F Ca F F Ca F F Ca F Al Ti Al Ti Al Ti Al Ti Al Ti Al Ti Al Ti Al Ti Al Ti Al Ti Al Ti Al Ti Al Ti Al Ti Al Ti", "positions_A": "0.00 2.34 38.92; -1.92 10.10 38.12; 1.92 1.23 37.34; -1.92 10.10 35.80; 1.92 1.23 35.01; 0.00 2.34 34.23; 1.92 1.23 32.67; 0.00 2.34 31.89; 0.00 0.13 31.11; 0.00 2.34 29.54; 0.00 0.13 28.76; 1.92 1.23 27.98; 0.00 0.13 26.42; 1.92 1.22 25.63; 0.00 2.33 24.85; 1.92 1.19 23.28; 0.00 2.32 22.52; 1.92 10.09 21.60; 0.00 2.42 20.20; 0.00 0.29 19.16; 1.92 1.50 18.55; 1.92 5.67 38.92; 1.92 3.45 38.12; 0.00 4.56 37.34; 1.92 3.45 35.80; 0.00 4.56 35.01; 1.92 5.67 34.23; 0.00 4.56 32.66; 1.92 5.67 31.88; 1.92 3.45 31.11; 1.92 5.66 29.54; 1.92 3.44 28.77; 0.00 4.55 27.99; 1.92 3.44 26.42; 0.00 4.55 25.66; 1.92 5.67 24.91; 0.00 4.57 23.33; 1.92 5.67 22.60; 1.92 3.42 21.82; 1.92 5.61 20.36; 1.92 3.53 19.46; 0.00 4.50 18.49; 0.00 8.99 38.92; 0.00 6.77 38.12; 1.92 7.88 37.34; 0.00 6.77 35.80; 1.92 7.88 35.01; 0.00 8.99 34.23; 1.92 7.88 32.67; 0.00 8.99 31.89; 0.00 6.77 31.11; 0.00 8.99 29.55; 0.00 6.78 28.76; 1.92 7.89 27.99; 0.00 6.78 26.43; 1.92 7.90 25.63; 0.00 8.98 24.84; 1.92 7.91 23.28; 0.00 9.00 22.43; 0.00 6.80 21.74; 0.00 8.93 19.95; 0.00 6.67 19.41; 1.92 6.61 18.21; 1.92 0.17 6.00; 0.00 0.17 7.96; 1.92 0.17 10.06; 0.00 0.21 12.10; 1.92 0.25 14.04; 0.00 0.09 15.85; 1.92 4.16 6.00; 0.00 4.15 7.96; 1.92 4.16 10.04; 0.00 4.15 12.09; 1.92 4.14 14.32; 0.00 4.15 16.42; 0.00 2.16 6.00; 1.92 2.16 7.96; 0.00 2.16 10.04; 1.92 2.22 12.05; 0.00 2.23 14.23; 1.92 1.93 16.39; 1.92 8.14 6.00; 0.00 8.14 7.96; 1.92 8.14 10.06; 0.00 8.11 12.09; 1.92 8.07 14.05; 0.00 8.27 15.94; 0.00 6.15 6.00; 1.92 6.15 7.96; 0.00 6.15 10.05; 1.92 6.10 12.07; 0.00 6.09 14.22; 1.92 6.31 16.26"}, "run_times": ["structure search with the learned potential PET-MAD and D3 (93 atoms): 193 s on 16 vCPUs (AMD EPYC).", "r²SCAN+rVV10 relaxation of the stack in our DFT code (93 atoms): 466 s on 16 vCPUs (AMD EPYC).", "r²SCAN+rVV10 gating of the stack with frozen ions in our DFT code (93 atoms): 529 s on 16 vCPUs (AMD EPYC).", "r²SCAN+rVV10 gating of the stack with relaxed ions in our DFT code (93 atoms): 875 s on 32 vCPUs (AMD EPYC).", "r²SCAN+rVV10 dielectric response of the bulk crystal in our DFT code (3 atoms): 15 s on 16 vCPUs (AMD EPYC)."]}